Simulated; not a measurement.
{"formula": "Bi12Ge0.667Sn0.333O20", "space_group": "I23", "property": "random alloy", "of": {"alloy": "Bi12Ge1-xSnxO20", "x": 0.333}, "method": {"name": "r²SCAN on a special quasirandom cell of 99 atoms, at 0 K and without the entropy of mixing; the gap is HSE06's without spin–orbit coupling, from that cell's highest filled level to its lowest empty one", "program": "The DFT code, and icet 4.0 for the arrangement", "known_error": "In our tests on 150 semiconductors to which it gave 1 to 4 eV, HSE06 missed the measured gap by 0.3 eV on average, and was up to about 1 eV too narrow in ionic ones."}, "notes": ["The gap is that of one small arrangement, whose outermost levels may lie on a few atoms, so it can differ in a larger cell.", "In our tests two codes' mixing energies differed by up to 1.3 meV per atom, which here would be 0.19 eV in the interaction parameter.", "Neither end member was found to have moments, and the cell was calculated without spin.", "Spin–orbit coupling is left out, which may narrow the gap.", "The cell holds a single Sn atom, so it shows an isolated impurity and no clusters.", "The distances are means over each shared site's 4 nearest atoms."], "structure": {"cell": {"a": 10.212}, "sites": [["Bi", "24f", 0.0161, 0.1763, 0.6809], [{"Ge": 0.667, "Sn": 0.333}, "2a", 0, 0, 0], ["O", "8c", 0.1038, 0.1038, 0.1038], ["O", "8c", 0.3072, 0.3072, 0.3072], ["O", "24f", 0.0126, 0.3662, 0.2522]], "relaxed_in": "r²SCAN", "starting_structure": "one between the relaxed Bi12GeO20 and Bi12SnO20, both begun in the structure of Bi12GeO20, which is a measured one from the Crystallography Open Database"}, "values": {"band_gap_eV": 3.58, "mixing_energy_meV_per_atom": 0.2, "interaction_parameter_eV_per_shared_site": 0.023, "formation_energy_eV_per_atom": -1.351, "density_g_per_cm3": 9.09, "volume_Å3_per_atom": 16.14, "volume_above_vegards_law_percent": 0.0, "mean_nearest_neighbour_distances_Å": {"Ge–O": 1.77, "Sn–O": 1.96}}, "ground_state": {"method": "r²SCAN", "program": "dft", "energy_above_hull_meV_per_atom": 6}, "notes_on_the_results": {"notes": ["Among measured and predicted phases the hull is of Bi12GeO20 (I23), Bi2O3 (P2_1/c) and Bi2Sn2O7 (Cc), and lies 6 meV per atom below the end members in this structure, from which the mixing energy is taken.", "The structure is the supercell's average, in Bi12GeO20's symmetry, and the atoms lie up to 0.13 Å from its sites. A learned potential took the relaxation's first steps, and DFT finished it.", "The formation energy is relative to rhombohedral Bi, diamond Ge, grey Sn and O₂ molecules."]}, "run_times": {"this_property": ["r²SCAN single point (33 atoms, 3×3×3 k-mesh, spin-polarised): 26 s on 16 vCPUs (Intel Xeon).", "r²SCAN single point (33 atoms, 3×3×3 k-mesh): 17 s on 4 vCPUs (Intel Xeon 6975P-C).", "r²SCAN relaxation (33 atoms, 3×3×3 k-mesh, 6 steps): 11 s on 16 vCPUs (AMD EPYC).", "r²SCAN relaxation (33 atoms, 5×5×5 k-mesh, 2 steps): 3 s on one H100 GPU.", "r²SCAN single point with band energies, 2 runs (33 atoms, 3×3×3 k-mesh): 17 s (bands at 37 k-points) and 29 s (bands at 25 k-points) on 16 vCPUs.", "r²SCAN+SOC single point with band energies (33 atoms, 3×3×3 k-mesh, bands at 10 k-points): 52 s on 16 vCPUs (Intel Xeon).", "The learned potential PET-MAD, first guess at the structure, which DFT may not use (33 atoms): 11 s on 4 vCPUs (AMD EPYC).", "r²SCAN single point, 2 runs (33 atoms, 3×3×3 k-mesh, spin-polarised): 37 to 39 s each on 4 vCPUs (AMD EPYC).", "r²SCAN single point (99 atoms, 36 k-points): 3.1 min on 16 vCPUs (AMD EPYC).", "r²SCAN relaxation, 5 runs: from 12 s (33 atoms, 3×3×3 k-mesh, 6 steps) to 92 s (99 atoms, 9 k-points, 4 steps) on 16 vCPUs (AMD EPYC), summing to 2.5 min.", "r²SCAN single point with band energies, 6 runs: from 16 s (33 atoms, 3×3×3 k-mesh, bands at 25 k-points) to 5.2 min (99 atoms, 9 k-points, bands at 53 k-points) on 16 vCPUs (AMD EPYC), summing to 11 min.", "The learned potential PET-MAD, relaxations of the shaken end members, with the choice of their supercell (99 atoms): 74 s on 4 vCPUs (AMD EPYC).", "icet and the learned potential PET-MAD, search for a special quasirandom structure, and its relaxation to start DFT from (99 atoms): 54 s on 4 vCPUs (AMD EPYC).", "HSE06 single point with band energies (99 atoms, 4 k-points, bands at 2 k-points): 3.3 min on 32 vCPUs (AMD EPYC).", "Together these used 7.0 vCPU-hours and 3 s of an H100.", "Of these, the runs added for a random alloy's supercell (methods run: r²SCAN, a learned potential, HSE06) used 6.8 vCPU-hours and 3 s of an H100.", "A calculation may also rest on runs that weren't added for it.", "Its runs, timed or not, include those on its pure end members."]}}